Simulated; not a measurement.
{"formula": "Cs2MnSe2", "space_group": "Ibam", "property": "magnetic ground state among collinear orders", "method": {"name": "r²SCAN+rVV10", "program": "dft", "known_error": "On insulators without a U in our tests, it told rightly whether a magnet has a net moment or is an antiferromagnet in 124 of 135, missed measured ordered moments by 0.4 μB on average, and gave an order to 9 of 22 that really have none. Its competing phases and elements may have used one too. Put on one zero, their energies agreed within 0.13 meV per atom in nine of ten, but about one magnetic run in fifty ended in another state."}, "notes": ["The moments are spins alone, and a site's is that within a sphere whose radius is about 0.4 of its atom's shortest bond.", "Without a U, the gap in r²SCAN+rVV10 of a compound with moments on an open d shell can be several times too narrow."], "caution": "Some of these results are doubtful; see the notes after them.", "values": {"magnetic_order": "antiferromagnetic", "kind_of_order_is_decided_in_this_method": true, "net_moment_μB_per_formula_unit": 0.0, "site_moments_μB": {"Mn": [4.21, -4.21]}, "list_of_orders": [{"order": "spins opposed in all of the Mn–Mn pairs at 3.36 Å, none at 7.49 Å and none at 8.09 Å", "energy_meV_per_magnetic_atom": -116}, {"order": "spins opposed in all of the Mn–Mn pairs at 3.36 Å, all at 7.49 Å and half at 8.09 Å", "energy_meV_per_magnetic_atom": -116}, {"order": "the ground state's order (spins opposed in all of the Mn–Mn pairs at 3.36 Å, none at 7.49 Å and all at 8.09 Å)", "energy_meV_per_magnetic_atom": -116}, {"order": "spins opposed in half of the Mn–Mn pairs at 3.36 Å, all at 7.49 Å and half at 8.09 Å", "energy_meV_per_magnetic_atom": -60}, {"order": "parallel spins", "energy_meV_per_magnetic_atom": 0}]}, "structure": {"cell": {"a": 7.535, "b": 14.323, "c": 6.596}, "sites": [["Cs", "8j", 0.1612, 0.3512, 0], ["Mn", "4a", 0, 0, 0.25], ["Se", "8j", 0.1796, 0.0972, 0]], "relaxed_in": "r²SCAN+rVV10", "starting_structure": "a measured one from the Crystallography Open Database"}, "ground_state": {"method": "r²SCAN+rVV10", "program": "dft", "energy_above_hull_meV_per_atom": 0}, "notes_on_the_results": {"notes": ["By their coarse meshes of k-points, the list's energies can be several meV off.", "Spins are opposed in all of the Mn–Mn pairs at 3.30 Å. The spins form alternating (011) layers, 3.0 Å apart.", "This is the lowest state found from eight collinear starts. The list's distances and energies, per Mn, are from rougher runs with fewer k-points, on the structure relaxed from parallel spins. With the two compared states relaxed and with the full k-points, this state lies 126 meV per Mn below parallel spins. The order that is lowest in the list has no final run to set against this one, so the pattern of the opposed spins is in doubt. The list leaves out further states, from −60 up."]}}